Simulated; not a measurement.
{"formula": "Zr2Pt2Ag", "space_group": "P4/mbm", "property": "optical response and colour of a metal", "method": {"name": "r²SCAN", "program": "dft", "known_error": "In our tests on 21 metals, its reflectance near 633 nm missed the measured one by 4 percentage points in the median, but by 19 to 28 in copper, TiN and AuAl₂, and in an earlier test by 38 in VN."}, "notes": ["The spectrum is that of independent particles, without local fields or spin–orbit coupling. The free electrons' damping isn't calculated, but taken as 0.1 eV. The transitions between bands are smeared by 0.1 eV, and their lifetimes, which would smooth peaks and dips, are left out.", "A reflectance is a flat surface's at normal incidence, and the colour is that of its mirror reflection in daylight. They and ε are means over polarisations. The film is free-standing and has that mean ε, and the sunlight is AM1.5G. The sphere is far smaller than the wavelength, and a value for a range is a mean over photon energy.", "r²SCAN puts the filled d bands of Ag too high, so any transitions from them begin too low, in a true metal by some tenths of an eV.", "The lowest plasmon is taken as the first energy at which ε₁ rises through zero with an ε₂ under 2, or under 5 if that zero is sharp. The strongest peak of energy loss can lie far higher. Over 8 eV ε₁ often grazes zero, so the plasmon can be many eV wide, and another zero could have counted. Its energy hasn't been tested against measurement."], "values": {"unscreened_plasma_energy_of_free_electrons_eV": 4.12, "least_unscreened_plasma_energy_over_polarisations_eV": 3.92, "polarisation_of_plasmon_and_onset": "along c", "lowest_plasmon_eV": 10.74, "interband_onset_eV": null, "reflectance_percent": {"450 nm": 45, "550 nm": 47, "633 nm": 49, "650 nm": 49}, "permittivity_at_633_nm": {"ε1": 0.9, "ε2": 15}, "interband_ε2": {"0.5 eV": 65, "0.75 eV": 47, "1 eV": 29, "1.25 eV": 23, "1.5 eV": 19, "2 eV": 15, "3 eV": 14, "5 eV": 9.0}, "colour_CIELAB": {"L*": 74, "a*": 0, "b*": 2, "C*": 2}, "sunlight_absorbed_by_an_opaque_piece_percent": 44, "daylight_through_a_10_nm_film_percent": 29, "width_of_hyperbolic_range_eV": 0.0, "absorption_of_a_small_sphere_in_water_um2_per_um3": {"400 to 700 nm": 15, "700 to 1350 nm": 6.7}, "mean_interband_ε2_from_800_to_2500_nm": 33}, "structure": {"cell": {"a": 7.58, "c": 3.314}, "sites": [["Zr", "4g", 0.1673, 0.6673, 0], ["Pt", "4h", 0.3677, 0.8677, 0.5], ["Ag", "2b", 0, 0, 0.5]], "relaxed_in": "r²SCAN", "starting_structure": "a calculated one from the Open Quantum Materials Database"}, "ground_state": {"method": "r²SCAN", "program": "dft", "energy_above_hull_meV_per_atom": 93, "magnetic_order": "none"}, "notes_on_the_results": {"notes": ["The free electrons' plasma energy is 4.12 eV (3.9 across c and 4.5 along c). The plasmon is given for light polarised along c, where the crystal conducts best. That polarisation's ε₁ first rises through zero at 2.56 eV, but with an ε₂ of 12 that is too damped to count as a plasmon. The lowest zero that is sharp, or has little loss, is the plasmon at 10.74 eV.", "For light polarised along c, the ε₂ of the transitions between bands is already over 1 at 0.3 eV, the lowest energy that is looked at, so no onset is given. A clear window, in which it stays under 1 just above the plasmon, is looked for only where the plasmon lies under 5 eV.", "At 633 nm, by axis, ε is 3.7 + 14i across c and −4.7 + 18i along c. Depending on the polarisation, it reflects 44% across c and 58% along c, a contrast of 13 points by the unrounded values.", "The absorption of a small sphere of it in water has no strong, clear peak between 0.5 and 5 eV, but rises to 51 μm² per μm³ by 5 eV. The sphere's plasmon needs ε₁ near −3.5 and a small ε₂.", "From 3.30 eV to 5.20 eV, ε₁ is negative for one polarisation and positive for another, and that is the widest of several such stretches. But to count as hyperbolic it has to be larger in size than ε₂ in both, and no such range is 0.05 eV wide. Within that stretch it comes nearest at 3.72 eV, where ε is 3.2 + 10i across c and −4.4 + 13i along c."]}, "run_times": {"this_property": ["r²SCAN single point with independent-particle optics (10 atoms, 288 k-points, 144-point k-mesh for the optics, 177 bands, k·p interpolation between the k-points): 1.8 min on 4 vCPUs (Intel Xeon)."]}}